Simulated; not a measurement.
{"formula": "AgCu2O2(SO4)2", "space_group": "C2/m", "property": "band gap", "method": {"name": "HSE06, without phonons or spin–orbit coupling", "program": "The DFT code, with its own PAW data", "known_error": "We have no test on such magnets, and in our tests on 44 magnetic insulators of 3d metals HSE06 missed the measured gap by 0.7 eV on average."}, "notes": ["HSE06 can hold up moments and open a false gap in a compound of more than divalent copper that is really a metal.", "The remaining notes are on the crystal's structure and ground state.", "r²SCAN binds monovalent Cu in oxides too weakly against divalent Cu and the metal, by about 0.1 eV for each Cu atom in our test against measurement. So it makes Cu₂O unstable against CuO and Cu, though the real one is stable.", "Without a U, r²SCAN can turn an insulating oxide or halide with moments into a metal.", "r²SCAN can give a metal moments that are too large, or that the real one lacks, and can choose the wrong order."], "caution": "Some of these results are doubtful; see the notes after them.", "structure": {"cell": {"a": 8.705, "b": 5.9, "c": 7.951, "beta": 119.39}, "sites": [["Ag", "2a", 0, 0, 0], ["Cu", "4f", 0.25, 0.25, 0.5], ["S", "4i", 0.4255, 0, 0.208], ["O", "4i", 0.1628, 0, 0.545], ["O", "4i", 0.306, 0, 0.0026], ["O", "4i", 0.3355, 0, 0.3222], ["O", "8j", 0.0421, 0.2905, 0.2568]], "relaxed_in": "r²SCAN", "starting_structure": "a calculated one from the Materials Project"}, "values": {"band_gap_eV": 1.09, "gap_type": null, "least_direct_gap_eV": null, "sizes_of_the_largest_moments_within_atomic_spheres_μB": {"O": 0.87, "Cu": 0.79}}, "ground_state": {"method": "r²SCAN", "program": "dft", "energy_above_hull_meV_per_atom": 147, "band_gap_eV": 0.0, "magnetic_order": "ferromagnetic", "kind_of_order_is_decided_in_this_method": false}, "notes_on_the_results": {"notes": ["By itself the majority spin has a gap of 1.09 eV, and the minority spin one of 1.33.", "The band edges were sought over the whole zone, but the least direct gap wasn't.", "HSE06's state is the lowest that the DFT code found in a search among other orbitals, spin states and valences, in the ground state's cell and magnetic order.", "It lies 24 meV per atom below the state that HSE06 reaches without a search, which over the whole zone has no gap, or one under 0.05 eV.", "Atoms of Cu whose moments are alike in size in r²SCAN, at about 0.06 μB, have from 0.05 to 0.79 μB in it.", "Its electrons have less symmetry than the structure, which wasn't relaxed in that state.", "A distortion would probably widen the gap.", "The search can miss a lower state, and doesn't try orders of the charges or orbitals that need a larger cell.", "The gap is from a k-mesh of 100 points, and changes by under 1% on one of 294.", "HSE06's run for the gap ends with other moments than the ground state's: the net moment per formula unit goes from 1.00 to 3.00 μB and the moment on one Cu goes from 0.06 to 0.79 μB.", "The structure was relaxed as a metal's, since r²SCAN leaves it no gap.", "The remaining notes are on the crystal's structure and ground state.", "The magnetic order is undecided, since the lowest states are too close to rank with confidence."]}, "run_times": {"this_property": ["HSE06 single point (15 atoms, 100 k-points, spin-polarised): 1.7 min on 16 vCPUs (Intel Xeon).", "HSE06 search for a lower state of the electrons (15 atoms, 100 k-points, spin-polarised): 12 min on 16 vCPUs (Intel Xeon).", "HSE06 single point with a search for the band edges (15 atoms, 100 k-points, spin-polarised): 55 s on 16 vCPUs (Intel Xeon).", "HSE06 single point with a search for the band edges, on a denser k-mesh (15 atoms, 294 k-points, spin-polarised): 3.3 min on 16 vCPUs (Intel Xeon).", "HSE06 single point, repeated for the band edges of the state without a search (15 atoms, 100 k-points, spin-polarised): 77 s on 16 vCPUs (Intel Xeon).", "HSE06 single point for the band edges of the state without a search (15 atoms, 100 k-points, spin-polarised): 53 s on 16 vCPUs (Intel Xeon).", "Together these used 5.2 vCPU-hours."]}}